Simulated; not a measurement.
{"material": "CaPtGa", "space_group": "Pnma (62)", "method": "Plane-wave PAW DFT in our DFT code, on a perfect, fully ordered crystal, which may really be disordered, or stable only at another pressure or temperature. The main method, r²SCAN, relaxed it at 0 K within its space group, and searched its primitive cell for a lower electronic or magnetic state. Its Fermi surface is in r²SCAN, PBEsol, LAK (the meta-GGA of Lebeda, Aschebrock and Kümmel), HSE06 and r²SCAN with spin–orbit coupling, all from that structure and any moments, with no further search. Spin–orbit coupling is left out unless it's named. The interpolated bands were cut into sheets at a row of energies, for a thermal mean at 295 K, and Chambers's formula was summed over the electrons' semiclassical orbits on them, without magnetic breakdown. Except in any section on phonons, the scattering isn't calculated. Every state is assumed to have either the same mean free path λ or the same relaxation time, whose size then cancels from the weak-field Hall coefficient. In r²SCAN, PBEsol, LAK, HSE06 and r²SCAN with spin–orbit coupling the sheets are the program's coarser ones, since the run with the usual ones failed. The Hall tensors for assumed scattering in r²SCAN, PBEsol, LAK, HSE06 and r²SCAN with spin–orbit coupling, at 295 K, and any bands' parts of them, come instead from further runs, in which our own code summed the weak-field limit of Chambers's formula over the sheets' triangles, with no orbits. Those sheets were cut at the usual accuracy, though in PBEsol, LAK, HSE06 and r²SCAN with spin–orbit coupling without the program's optional refinement.", "definitions": "The Hall tensor R is that of E = (R B) × J, and is negative for electrons. Its mean is a third of its trace. The Hall density is 1/|eR|, from that mean, and counts the carriers only for a single round pocket. ρλ is the resistivity times an equal path, and its mean is that of the mean conductivity. The Hall mobility is the size of the mean R over the mean resistivity, so in an anisotropic metal it mixes directions. It's left out where the anisotropy is extreme, or puts it above the mobility for every choice of axes. The ballistic conductance is per area of the named plane. x lies along a, y in the plane of a and b, and z at right angles to both.", "tests": "Our tests, as shares of a Hall tensor's largest component (or of 0.5e-10 m³/C, if that is more), for assumed scattering: in the main method, finer meshes and sheets moved about 4,000 metals' tensors at 0 K by a median 0.3%, about one in 100 by over 10%, and the worst by 56%. Our own sum over the triangles stands in for the orbits where the usual sheets failed, where ρλ differs over tenfold between directions, or where the tensors at 0 and 295 K lie very far apart. In PBEsol, VASP with BoltzTraP2 repeated 131 cells of up to 8 atoms within a median 2.5% for equal paths and 5% for equal times, though a tenth were over about 20% off, and the worst 73%. The finer settings moved the mean transverse magnetoresistance at 100 T nm by a median 0.3% of itself and up to 20%, where it's over 0.001%. HSE06's k-mesh is twice as coarse as the others', and neither it nor the phonons' meshes were tested.", "lab_check": "Our Hall coefficients missed their lab check, which was fixed beforehand for equal paths. In 15 nonmagnetic compounds at room temperature, two of them silicides and none an aluminide, the main method's differed from the measured ones by a median 59%, with one sign wrong, and 5 of 14 elements' signs were wrong too. For equal times the compounds' differed by 57%, with no sign wrong. With the phonons' own scattering they differed by 39%, with no sign wrong, in the 14 that gave a value. Most of the measurements are of films or were read off figures, and three doubtful ones were left out. Other studies of three of our worst misses, which we looked for only afterwards, differ from those used by up to tenfold and lie nearer to ours, so these figures may overstate our errors up to twofold.", "series": ["Crystals in Pnma with 4 Ga, 4 Pt and 4 X in the primitive cell: Hall coefficients", "Crystals in Pnma with 4 Ca, 4 Pt and 4 X in the primitive cell: Hall coefficients"], "doubts": ["Some of these results are doubtful; see the notes after them."], "with_the_phonons'_scattering": "Its phonons weren't calculated, so its stability is unchecked too.", "Hall_coefficient_at_295_K_for_assumed_scattering_1e-10_m3_C": {"r²SCAN": {"equal_mean_free_paths": {"field along a": 1.3, "field along b": -2.61, "field along c": 0.846, "mean": -0.152}, "equal_relaxation_times": {"field along a": 2.15, "field along b": -0.858, "field along c": 0.882, "mean": 0.725}}, "PBEsol": {"equal_mean_free_paths": {"field along a": 1.37, "field along b": -2.47, "field along c": 0.714, "mean": -0.129}, "equal_relaxation_times": {"field along a": 2.08, "field along b": -0.631, "field along c": 0.994, "mean": 0.813}}, "LAK": {"equal_mean_free_paths": {"field along a": 1.09, "field along b": -2.48, "field along c": 0.813, "mean": -0.191}, "equal_relaxation_times": {"field along a": 1.91, "field along b": -0.301, "field along c": 0.96, "mean": 0.856}}, "HSE06": {"equal_mean_free_paths": {"field along a": 0.528, "field along b": -1.88, "field along c": 1.0, "mean": -0.115}, "equal_relaxation_times": {"field along a": 1.73, "field along b": -0.302, "field along c": 0.94, "mean": 0.789}}, "r²SCAN with spin–orbit coupling": {"equal_mean_free_paths": {"field along a": -0.139, "field along b": -3.44, "field along c": -0.396, "mean": -1.33}, "equal_relaxation_times": {"field along a": 1.64, "field along b": -2.97, "field along c": 0.641, "mean": -0.228}}}, "its_mean_for_equal_paths": {"sign": "All 5 methods with a value have it negative, though they share that assumption.", "range_across_methods_1e-10_m3_C": 1.22, "as_percent_of_their_mean_size": 320.0, "equal_times_give_the_opposite_sign_in": ["r²SCAN", "PBEsol", "LAK", "HSE06"]}, "from_that_mean": {"r²SCAN with spin–orbit coupling": {"sign": "as of electrons", "Hall_density_1e22_per_cm3": 4.71, "Hall_density_per_atom": 0.932, "Hall_mobility_for_each_nm_of_path_cm2_V_s": 0.753}}, "by_band_in_r²SCAN_for_equal_paths": {"about": "The bands near the Fermi level, upwards in energy, but for those with next to no part. Two that a screw axis sticks together on a face of the zone count as one.", "bands": [{"percent_of_the_conductivity": 4.4, "part_of_the_mean_Hall_coefficient_1e-10_m3_C": 1.21}, {"percent_of_the_conductivity": 46.8, "part_of_the_mean_Hall_coefficient_1e-10_m3_C": 0.734}, {"percent_of_the_conductivity": 46.0, "part_of_the_mean_Hall_coefficient_1e-10_m3_C": -1.43}, {"percent_of_the_conductivity": 2.8, "part_of_the_mean_Hall_coefficient_1e-10_m3_C": -0.672}]}, "magnetoresistance": {"about": "The rise of the resistivity in a field, in % and to no finer than 0.001, for equal paths. It depends only on the field times the path. A mean is over fields and currents along x, y and z. These values have no lab check.", "transverse_mean": {"r²SCAN": {"100 T nm": 4.0, "1000 T nm": 74.0}, "PBEsol": {"100 T nm": 4.0, "1000 T nm": 76.0}, "LAK": {"100 T nm": 4.0, "1000 T nm": 74.0}, "HSE06": {"100 T nm": 4.2, "1000 T nm": 75.0}, "r²SCAN with spin–orbit coupling": {"100 T nm": 3.3, "1000 T nm": 74.0}}, "longitudinal_mean": {"r²SCAN": {"100 T nm": 2.1, "1000 T nm": 34.0}, "PBEsol": {"100 T nm": 2.3, "1000 T nm": 35.0}, "LAK": {"100 T nm": 2.1, "1000 T nm": 33.0}, "HSE06": {"100 T nm": 2.1, "1000 T nm": 34.0}, "r²SCAN with spin–orbit coupling": {"100 T nm": 1.2, "1000 T nm": 26.0}}, "in_r²SCAN_at_100_T_nm": {"field along x": {"current along x": 1.8, "current along y": 1.6, "current along z": 7.7}, "field along y": {"current along x": 2.5, "current along y": 0.95, "current along z": 5.0}, "field along z": {"current along x": 4.0, "current along y": 3.1, "current along z": 3.5}}}, "Fermi_surface": {"r²SCAN": {"rho_lambda_1e-16_ohm_m2": {"along a": 14.5, "along b": 10.5, "along c": 23.1, "mean": 14.4}, "mean_speed_1e5_m_s": 5.56, "ballistic_conductance_1e15_S_m2": {"(001)": 0.39, "(100)": 0.493, "(010)": 0.621, "(110)": 0.618, "(101)": 0.466, "(011)": 0.569, "(111)": 0.574}}, "PBEsol": {"rho_lambda_1e-16_ohm_m2": {"along a": 14.3, "along b": 10.3, "along c": 22.7, "mean": 14.2}, "mean_speed_1e5_m_s": 5.31, "ballistic_conductance_1e15_S_m2": {"(001)": 0.398, "(100)": 0.501, "(010)": 0.632, "(110)": 0.631, "(101)": 0.471, "(011)": 0.58, "(111)": 0.587}}, "LAK": {"rho_lambda_1e-16_ohm_m2": {"along a": 14.8, "along b": 10.5, "along c": 23.4, "mean": 14.6}, "mean_speed_1e5_m_s": 5.62, "ballistic_conductance_1e15_S_m2": {"(001)": 0.384, "(100)": 0.484, "(010)": 0.621, "(110)": 0.615, "(101)": 0.46, "(011)": 0.568, "(111)": 0.571}}, "HSE06": {"rho_lambda_1e-16_ohm_m2": {"along a": 14.1, "along b": 10.5, "along c": 24.2, "mean": 14.5}, "mean_speed_1e5_m_s": 6.58, "ballistic_conductance_1e15_S_m2": {"(001)": 0.38, "(100)": 0.501, "(010)": 0.62, "(110)": 0.62, "(101)": 0.466, "(011)": 0.565, "(111)": 0.575}}, "r²SCAN with spin–orbit coupling": {"rho_lambda_1e-16_ohm_m2": {"along a": 17.6, "along b": 12.0, "along c": 33.0, "mean": 17.6}, "mean_speed_1e5_m_s": 4.82, "ballistic_conductance_1e15_S_m2": {"(001)": 0.29, "(100)": 0.395, "(010)": 0.532, "(110)": 0.522, "(101)": 0.37, "(011)": 0.478, "(111)": 0.482}}}, "at_0_K": {"Hall_coefficient_1e-10_m3_C": {"r²SCAN": {"equal_mean_free_paths": {"field along a": 1.26, "field along b": -3.09, "field along c": 0.598, "mean": -0.41}, "equal_relaxation_times": {"field along a": 2.4, "field along b": -1.09, "field along c": 0.878, "mean": 0.731}}}, "largest_change_of_a_component_with_finer_meshes_and_sheets_in_r²SCAN": {"equal_mean_free_paths": {"1e-10_m3_C": 0.014, "percent_of_the_largest_component": 0.4}, "equal_relaxation_times": {"1e-10_m3_C": 0.003, "percent_of_the_largest_component": 0.1}}}, "copper_calculated_likewise": {"Hall_coefficient_at_295_K_1e-10_m3_C": {"with_the_phonons'_scattering": {"r²SCAN": -0.399, "PBEsol": -0.389, "RPBE": -0.477}, "equal_mean_free_paths": {"r²SCAN": -0.357, "PBEsol": -0.358, "LAK": -0.35, "HSE06": -0.375}, "equal_relaxation_times": {"r²SCAN": -0.452, "PBEsol": -0.453, "LAK": -0.444, "HSE06": -0.472}}, "transverse_magnetoresistance_at_100_T_nm_percent": {"r²SCAN": 0.027, "PBEsol": 0.027, "LAK": 0.027, "HSE06": 0.028}}, "structure_in_r²SCAN": {"conventional_cell": {"lengths_A": [7.116, 4.4086, 7.5755], "angles_deg": [90.0, 90.0, 90.0]}, "primitive_vectors_A": [[7.116, 0.0, 0.0], [0.0, 4.4086, 0.0], [0.0, 0.0, 7.5755]], "fractional_sites": [["Ca", 0.0133, 0.25, 0.187], ["Ca", 0.4867, 0.75, 0.687], ["Ca", 0.9867, 0.75, 0.813], ["Ca", 0.5133, 0.25, 0.313], ["Pt", 0.2934, 0.25, 0.8943], ["Pt", 0.2066, 0.75, 0.3943], ["Pt", 0.7066, 0.75, 0.1057], ["Pt", 0.7934, 0.25, 0.6057], ["Ga", 0.162, 0.25, 0.575], ["Ga", 0.338, 0.75, 0.075], ["Ga", 0.838, 0.75, 0.425], ["Ga", 0.662, 0.25, 0.925]]}, "notes_on_the_results": {"doubts": ["In HSE06 the program warned of a possible lower state, with a gap or unpaired spins, though true metals can get that warning too. None was searched for.", "The mean Hall coefficient's sign depends on the scattering: r²SCAN's for equal paths is the opposite of that for equal times, and so may be wrong.", "In r²SCAN its bands' parts of the mean Hall coefficient for equal paths nearly cancel, so unequal scattering could change even its sign.", "In r²SCAN its ρλ differs 2.2-fold between directions, so a polycrystal's Hall coefficient can lie far from this mean."]}, "run_times": ["r²SCAN relaxation of the crystal, with a search for lower electronic states, in our DFT code (12 atoms): 328 s on 32 vCPUs (AMD EPYC 9755).", "r²SCAN Fermi sheets at 295 K, with their orbits in a magnetic field, in our DFT code, in which at least one calculation stopped for want of memory: 123 s on 16 vCPUs (AMD EPYC).", "r²SCAN Fermi sheets at 295 K, with their orbits in a magnetic field, in our DFT code (12 atoms): 294 s on 16 vCPUs (Intel Xeon).", "r²SCAN Fermi sheets at 0 K, with their orbits in a magnetic field, in our DFT code, 2 runs (12 atoms): 162 to 242 s each on 16 vCPUs (Intel Xeon).", "PBEsol Fermi sheets at 295 K, with their orbits in a magnetic field, in our DFT code, in which at least one calculation stopped for want of memory: 115 s on 16 vCPUs (AMD EPYC).", "PBEsol Fermi sheets at 295 K, with their orbits in a magnetic field, in our DFT code (12 atoms): 82 s on 16 vCPUs (AMD EPYC).", "LAK Fermi sheets at 295 K, with their orbits in a magnetic field, in our DFT code, in which at least one calculation stopped for want of memory: 75 s on 16 vCPUs (AMD EPYC).", "LAK Fermi sheets at 295 K, with their orbits in a magnetic field, in our DFT code (12 atoms): 158 s on 16 vCPUs (Intel Xeon).", "HSE06 Fermi sheets at 295 K, with their orbits in a magnetic field, in our DFT code, in which at least one calculation stopped for want of memory: 233 s on 16 vCPUs (Intel Xeon).", "HSE06 Fermi sheets at 295 K, with their orbits in a magnetic field, in our DFT code (12 atoms): 147 s on 16 vCPUs (Intel Xeon).", "r²SCAN with spin–orbit coupling Fermi sheets at 295 K, with their orbits in a magnetic field, in our DFT code, in which at least one calculation stopped for want of memory: 320 s on 16 vCPUs (Intel Xeon).", "r²SCAN with spin–orbit coupling Fermi sheets at 295 K, with their orbits in a magnetic field, in our DFT code (12 atoms): 211 s on 16 vCPUs (Intel Xeon).", "r²SCAN Fermi sheets at 295 K, for the sum over their triangles, in our DFT code (12 atoms): 1,564 s on 16 vCPUs (Intel Xeon).", "PBEsol Fermi sheets at 295 K, for the sum over their triangles, in our DFT code (12 atoms): 71 s on 16 vCPUs (AMD EPYC).", "LAK Fermi sheets at 295 K, for the sum over their triangles, in our DFT code (12 atoms): 58 s on 16 vCPUs (AMD EPYC).", "HSE06 Fermi sheets at 295 K, for the sum over their triangles, in our DFT code (12 atoms): 326 s on 16 vCPUs (Intel Xeon).", "r²SCAN with spin–orbit coupling Fermi sheets at 295 K, for the sum over their triangles, in our DFT code (12 atoms): 647 s on 16 vCPUs (Intel Xeon)."]}